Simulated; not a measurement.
{"formula": "Ca2PtZn", "space_group": "P4/mmm", "property": "relaxed structure and formation energy", "method": {"name": "r²SCAN", "program": "our DFT code", "known_error": "On alloys and other crystals with few anions or none in our tests, it missed measured formation enthalpies by 0.05 eV per atom and volumes by 1.5% on average. Its competing phases and elements may have used any of our builds. Put on one zero, their energies agreed within 0.13 meV per atom in nine of ten, but about one magnetic run in fifty ended in another state."}, "notes": ["The values with spin–orbit coupling rest on a further run, with no atom moved. All the others leave it out. In our tests on six compounds, our DFT code and VASP differed by 0.01 eV per atom on average in the coupling's effect on the formation energy.", "The hull is built from a list of measured and predicted phases of these elements, in the same method. Most of those were relaxed by a learned potential and then loosely by DFT, which in a few left the potential's cell as it was.", "In our tests the cohesive energies of 22 transition metals missed by 0.4 eV per atom on average, and a compound carries its elements' errors in proportion.", "The states at the Fermi level are averaged over about 0.1 eV.", "The formation energy is relative to fcc Ca, fcc Pt and hcp Zn."], "caution": "Some of these results are doubtful; see the notes after them.", "structure": {"cell": {"a": 3.564, "c": 7.062}, "sites": [["Ca", "2g", 0, 0, 0.2336], ["Pt", "1c", 0.5, 0.5, 0], ["Zn", "1d", 0.5, 0.5, 0.5]], "relaxed_in": "r²SCAN", "before_relaxation": {"source": "a guess, made by putting other elements into a known structure and scaling its cell", "space_group": "Pmmm", "cell": {"a": 3.313, "b": 3.578, "c": 7.601}, "sites": [["Ca", "2q", 0, 0, 0.2109], ["Pt", "1f", 0.5, 0.5, 0], ["Zn", "1h", 0.5, 0.5, 0.5]]}}, "values": {"formation_energy_eV_per_atom": -0.594, "energy_above_hull_meV_per_atom": 117, "cohesive_energy_eV_per_atom": 3.42, "band_gap_eV": 0.0, "states_at_fermi_level_per_eV_per_atom": 0.5, "unenhanced_sommerfeld_coefficient_mJ_per_K2_per_mol_of_atoms": 1.17, "density_g_per_cm3": 6.3, "volume_Å3_per_atom": 22.43, "magnetic_order": "none", "formation_energy_with_spin_orbit_eV_per_atom": -0.562, "band_gap_with_spin_orbit_eV": 0.0, "states_at_fermi_level_with_spin_orbit_per_eV_per_atom": 0.54, "dimensions_of_bonding": 3, "is_polar": false, "nearest_neighbours_Å": {"Ca–Pt": 3.01, "Ca–Zn": 3.14}, "neighbours": {"Ca": "4 Pt at 3.01 Å, 4 Zn at 3.14 Å and 5 Ca (1 at 3.30 and 4 at 3.56 Å)", "Pt": "8 Ca at 3.01 Å [cube]", "Zn": "8 Ca at 3.14 Å"}, "shortest_distances_of_other_pairs_Å": {"Pt–Zn": 3.53, "Pt–Pt": 3.56, "Zn–Zn": 3.56}, "lowest_mixture_of_other_formulas": [{"formula": "Ca3Pt2Zn2", "space_group": "Pbcm", "share_of_atoms": 0.547, "formation_energy_eV_per_atom": -0.776, "structure_is_by_analogy": true}, {"formula": "Ca7Pt3", "space_group": "Pnma", "share_of_atoms": 0.312, "formation_energy_eV_per_atom": -0.769, "structure_is_by_analogy": true}, {"formula": "CaZn2", "space_group": "Imma", "share_of_atoms": 0.141, "formation_energy_eV_per_atom": -0.318, "structure_is_from": "the Materials Project"}], "energy_above_that_mixture_meV_per_atom": 116}, "notes_on_the_results": {"notes": ["DFT reaches this structure both by itself and after a learned potential has taken the relaxation's first steps. No distortion of lower symmetry was looked for, except any that an order of spins or orbitals brings, so the crystal may be unstable against one.", "The crystal's relaxation began in space group Pmmm with 4 atoms in the primitive cell, and ended within 0.03 Å of the higher symmetry of space group P4/mmm.", "The crystal lies 117 meV per atom above another structure of this formula, one from OQMD in space group P2_1/m. That structure has a formation energy of −0.710 eV per atom and 24.4 Å³ per atom, and is listed with 8 atoms in its primitive cell. On its own mesh of k-points, that structure's gap is zero in r²SCAN.", "No lower state came from starting with parallel or opposed spins."]}, "run_times": {"relaxation_and_ground_state": ["The learned potential PET-MAD, first guess at the structure, which DFT may not use (4 atoms): 14 s on 4 vCPUs (AMD EPYC).", "Our DFT code, r²SCAN single point, 13 runs: from 5 s (4 atoms, 100 k-points, spin-polarised) to 24 s (4 atoms, 392 k-points, spin-polarised, light settings) on 4 vCPUs, summing to 3.0 min.", "Our DFT code, r²SCAN relaxation, 3 runs (4 atoms): from 8 s (168 k-points, 5 steps) to 15 s (432 k-points, 7 steps) on 4 vCPUs (Intel Xeon), summing to 37 s.", "Our DFT code, r²SCAN relaxation (4 atoms, 2,352 k-points, 5 steps): 10 s on 16 vCPUs (AMD EPYC).", "Our DFT code, r²SCAN single point with band energies (4 atoms, 486 k-points, bands at 414 k-points): 10 s on 4 vCPUs (AMD EPYC).", "Our DFT code, r²SCAN single point with density of states (4 atoms, 1,536 k-points): 39 s on 4 vCPUs (Intel Xeon).", "Our DFT code, r²SCAN+SOC single point with density of states (4 atoms, 1,536 k-points): 21 s on 16 vCPUs (Intel Xeon).", "Together these used 27 vCPU-minutes."]}}